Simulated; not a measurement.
{"fragment": "RhH(PF3)4", "formula": "RhP4HF12", "face": "MnP-type RhSi(011)", "about": "Part of a network of reactions for the thermal atomic layer deposition of RhSi on itself. The slab was cut from the crystal at rev-vdW-DF2's lattice (a = 5.570, b = 3.107, c = 6.393 Å), and is 7.0 Å thick, with its lowest 50% of atoms held and Si outermost. In rev-vdW-DF2 it had the lowest surface energy of 38 endings of 9 low-index faces that aren't polar, each in its smallest cell, at chemical potentials midway between those of the film's equilibria with its two neighbouring solids. In rev-vdW-DF2's tests of this slab with Cl, CO and an adatom, a finer k-mesh than the energies' moved an energy of adsorption by up to 0.02 eV (1.2%), and more held layers by 0.05 eV (3.8%), where the percentages are of those energies' mean size. The film is taken to be this form of the crystal, though it may grow in another, or be amorphous.", "method": "Plane-wave PAW DFT. rev-vdW-DF2 made the structures and vibrations, from starts that learned potentials proposed, and r²SCAN+rVV10, optB88-vdW and RPBE are single points on those structures. optB88-vdW is close kin to rev-vdW-DF2, so their agreement shows little, and RPBE has no dispersion, so it binds large fragments too weakly. A star marks what is adsorbed. Each fragment is alone in its cell on a clean face, where a film that grows is crowded and rough. Energies are electronic, with no zero-point energy unless they say so. The slab is Rh48Si48, with its lowest 48 atoms held, in a cell of 1.58 nm² by 27.5 Å, with a dipole correction. Its k-mesh is 2×2 shifted for structures and 2×2 shifted for energies, which are extrapolated from a Gaussian smearing of 0.2 eV. Each energy had a search for lower electronic states. rev-vdW-DF2's also tested for a magnet, and the other methods have spin only where it found one. Free molecules and solids were relaxed in rev-vdW-DF2 too, in cells and meshes of their own, and each method has one cutoff for them and the slab. Atoms count as bonded within 1.22 times the sum of their covalent radii plus 0.1 Å, and hollows of different stacking aren't told apart. Wavenumbers are with the slab held still, so by the reduced mass the stretch of a bond to one of its atoms is too low, by up to about half where that atom is much the lighter.", "search": "The learned potential PET-MAD relaxed 112 starts, which were made by bringing the free molecule down onto the face, so a form that lies behind a barrier isn't among them. It then tried 96 changes to the lowest. Another learned potential relaxed 144 more starts. DFT relaxed 4 of the proposed structures. Its metal stayed off the slab. ", "known_errors": ["Against 9 binding energies of H, O and small molecules on Ru, Rh and Ir, derived from measurements, the mean absolute error was 0.33 eV (29% of the mean size) in rev-vdW-DF2, 0.49 (43%) in r²SCAN+rVV10, 0.33 (29%) in optB88-vdW and 0.29 (25%) in RPBE. In rev-vdW-DF2, all of them were too strong. RPBE's error is mostly that of NH₃ and two alkanes, which it binds too weakly or not at all. In rev-vdW-DF2, 7 differences between them of over 0.2 eV (0.61 on average) were 25% off, and 100% had the right sign. So rev-vdW-DF2 missed our pass mark (0.2 eV and 25%, with differences under 50% off and 85% right in sign). Trends between faces are barely tested. No measured case had a halogen, a precursor or a large ligand, or was on Mo or a compound.", "In all 26 whole reactions that were checked against tabulated enthalpies (of metal halides, carbonyls and RuO₄), all four methods put the way from the gaseous precursor to the film too far uphill, by a mean 1.6 to 1.9 eV a molecule (47% to 57% of the mean size). Their spread doesn't show this error, and how it's shared among the steps is unknown.", "A random 75 early fragments were searched again, about three times as hard and from another seed. In rev-vdW-DF2 that found a state over 0.1 eV lower (3% of a mean formation energy) in 6 of them, by at most 0.8 eV. The larger ones among them had had about 50 to 65 starts on PET-MAD, where later ones have 112."], "adsorption_energy_eV": {"reaction": "RhH(PF3)4(g) → RhH(PF3)4*", "rev-vdW-DF2": -0.63, "r²SCAN+rVV10": -0.79, "optB88-vdW": -0.86, "RPBE": 0.37, "range": "1.23 eV, 186% of their mean size (0.23 eV without RPBE)", "signs": "differ, but only by RPBE's"}, "formation_energy_eV": {"reaction": "Rh(solid) + 12 HF(g) + 4 PH3(g) → RhH(PF3)4* + 11.5 H2(g)", "rev-vdW-DF2": -8.13, "r²SCAN+rVV10": -9.15, "optB88-vdW": -8.86, "RPBE": -5.24, "range": "3.91 eV, 50% of their mean size (1.02 eV without RPBE)", "signs": "agree"}, "desorption": {"about": "Whole, by detailed balance with an ideal gas, assuming that every collision sticks with no barrier, on 15 sites a nm². It may react sooner. The adsorbate's atoms vibrate harmonically on a rigid slab, with imaginary modes and those under 50 cm⁻¹ raised to that, which understates the entropy of what is loosely bound.", "°C": [200, 300, 400], "rev-vdW-DF2_zero_point_change_on_adsorbing_eV": -0.03, "free_energy_of_adsorption_at_10_Pa_eV": {"rev-vdW-DF2": [0.72, 0.99, 1.26], "r²SCAN+rVV10": [0.56, 0.84, 1.11], "optB88-vdW": [0.49, 0.77, 1.04]}, "log10_rate_constant_per_s": {"rev-vdW-DF2": [11.2, 12.3, 13.0], "r²SCAN+rVV10": [9.6, 10.9, 11.8], "optB88-vdW": [8.8, 10.3, 11.3], "range": [2.4, 2.0, 1.7]}, "unbound_at_this_structure_or_too_weakly_bound_for_a_rate_in": ["RPBE"]}, "in_rev-vdW-DF2": {"bonded": "no bond to the slab", "bonds_to_the_slab_Å": "none, and the nearest contact is 2.09 Å", "own_bonds_Å": {"Rh1–P3": 2.24, "F2–P3": 1.58, "P3–F4": 1.58, "P3–F5": 1.58, "Rh1–P7": 2.25, "F6–P7": 1.57, "P7–F8": 1.57, "P7–F9": 1.57, "Rh1–P11": 2.24, "F10–P11": 1.58, "P11–F12": 1.58, "P11–F13": 1.58, "Rh1–P15": 2.24, "F14–P15": 1.58, "P15–F16": 1.58, "P15–F17": 1.58, "Rh1–H18": 1.67}, "bader_charge_e": -0.17, "bader_charges_e": {"Rh1": -0.12, "F2": -0.79, "P3": 2.41, "F4": -0.81, "F5": -0.8, "F6": -0.79, "P7": 2.46, "F8": -0.79, "F9": -0.79, "F10": -0.8, "P11": 2.41, "F12": -0.79, "F13": -0.81, "F14": -0.79, "P15": 2.41, "F16": -0.81, "F17": -0.81}, "work_function_eV": {"clean": 4.84, "with_it": 4.68}, "largest_move_of_a_slab_atom_Å": 0.06, "wavenumbers_cm-1": "8 11 13 25 28 31 32 36 42 43 44 48 63 64 65 150 155 157 182 184 190 194 202 204 251 252 274 336 337 338 346 348 357 357 358 469 470 477 496 599 619 786 789 805 810 815 818 823 824 841 857 858 872 1507", "poses_and_their_eV_above_it_on_the_structures_mesh": [["no bond to the slab", 0.0], ["no bond to the slab", 0.03]], "structure_Å": "Rh1 0.00 0.00 3.79; F2 -2.91 1.16 4.82; P3 -2.11 0.73 3.53; F4 -2.39 2.00 2.64; F5 -3.21 -0.21 2.89; F6 -1.15 -0.98 6.73; P7 -0.07 -0.08 6.03; F8 1.20 -0.59 6.81; F9 -0.31 1.25 6.83; F10 2.95 1.11 2.76; P11 1.69 1.46 3.64; F12 2.46 1.86 4.97; F13 1.45 2.92 3.09; F14 0.67 -3.08 4.77; P15 0.53 -2.16 3.49; F16 1.90 -2.53 2.80; F17 -0.40 -3.11 2.64; H18 0.03 0.06 2.13"}, "run_times": ["a search for a fragment's poses with the learned potential PET-MAD (114 atoms): 1,411 s on 16 vCPUs (AMD EPYC).", "relaxations with a learned potential, and not DFT (114 atoms): 29 s on one shared H100.", "rev-vdW-DF2 relaxation of a slab, 5 runs (96 to 114 atoms): 34 to 542 s each on 16 vCPUs (AMD EPYC, Intel Xeon).", "rev-vdW-DF2 single point on a slab, with a search for lower electronic states, 3 runs (96 to 114 atoms): 38 to 483 s each on 16 vCPUs (AMD EPYC).", "r²SCAN+rVV10 single point on a slab, with a search for lower electronic states, 2 runs (96 to 114 atoms): 191 to 211 s each on 16 vCPUs (AMD EPYC).", "optB88-vdW single point on a slab, with a search for lower electronic states, 2 runs (96 to 114 atoms): 39 to 41 s each on 16 vCPUs (AMD EPYC).", "RPBE single point on a slab, with a search for lower electronic states, 2 runs (96 to 114 atoms): 29 to 37 s each on 16 vCPUs (AMD EPYC).", "rev-vdW-DF2 force constants of an adsorbate by finite differences in the DFT code, 3 runs (114 atoms): 669 to 799 s each on 16 vCPUs (AMD EPYC)."]}